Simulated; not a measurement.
{"formula": "V5Fe6Ga", "space_group": "Immm", "property": "magnetic ground state among collinear orders", "method": {"name": "r²SCAN", "program": "dft", "known_error": "On metals of V to Ni other than oxides and halides in our tests, it told rightly whether a magnet has a net moment or is an antiferromagnet in 82 of 96, made strong magnets' net moments 14% too large on average, and gave moments to 13 of 22 that have no magnetic order. Its competing phases and elements may have used any of our builds. Put on one zero, their energies agreed within 0.13 meV per atom in nine of ten, but about one magnetic run in fifty ended in another state."}, "notes": ["The moments are spins alone, and a site's is that within a sphere whose radius is about 0.4 of its atom's shortest bond.", "A label such as V1 counts that element's sites, in the structure's order.", "Moments that are too large can reverse the polarisation's sign, as they do in iron.", "r²SCAN puts the magnetic metals Cr, Fe and Co too low in energy beside many of their compounds, so one that has been made can seem unstable, most of all where that element is among its competing phases.", "In our tests r²SCAN made most magnetic metals' net moments too large, a few by over half. A weak moment can be several times too large, and even a large one may not be real."], "caution": "Some of these results are doubtful; see the notes after them.", "structure": {"cell": {"a": 4.147, "b": 5.886, "c": 12.429}, "sites": [["V", "2a", 0, 0, 0], ["V", "4i", 0, 0, 0.3382], ["V", "4j", 0.5, 0, 0.1683], ["Fe", "4h", 0, 0.2632, 0.5], ["Fe", "8l", 0, 0.2446, 0.1702], ["Ga", "2d", 0.5, 0, 0.5]], "relaxed_in": "r²SCAN", "starting_structure": "a calculated one from the Alexandria database"}, "values": {"magnetic_order": "ferrimagnetic", "kind_of_order_is_decided_in_this_method": true, "net_moment_μB_per_formula_unit": 6.17, "magnetisation_T": 0.47, "site_moments_μB": {"V1": -1.24, "V2": -1.31, "V3": -1.39, "Fe1": 2.4, "Fe2": 2.45}, "spin_polarisation_at_fermi_level_percent": -13, "list_of_orders": [{"order": "the ground state's order (spins opposed in all of the Fe1–V1 pairs at 2.50 Å, all of the Fe2–V3 pairs at 2.51 Å, all of the Fe1–V3 pairs at 2.51 Å and none of the Fe1–Fe1 pairs at 2.79 Å)", "energy_meV_per_magnetic_atom": 0}, {"order": "spins opposed in all of the Fe1–V1 pairs at 2.50 Å, 3/4 of the Fe2–V3 pairs at 2.51 Å, all of the Fe1–V3 pairs at 2.51 Å and none of the Fe1–Fe1 pairs at 2.79 Å", "energy_meV_per_magnetic_atom": 35}, {"order": "spins opposed in half of the Fe1–V1 pairs at 2.50 Å, all of the Fe2–V3 pairs at 2.51 Å, half of the Fe1–V3 pairs at 2.51 Å and all of the Fe1–Fe1 pairs at 2.79 Å", "energy_meV_per_magnetic_atom": 39}]}, "ground_state": {"method": "r²SCAN", "program": "dft", "energy_above_hull_meV_per_atom": 94}, "notes_on_the_results": {"notes": ["By their coarse meshes of k-points, the list's energies can be several meV off.", "The polarisation is averaged over about 0.1 eV, and is negative since it favours the minority spin.", "Spins are opposed in all of the Fe1–V1 pairs at 2.50 Å and in all of the Fe2–V3 pairs at 2.51 Å.", "This is the lowest state found from 75 collinear starts. The list's distances and energies, per V or Fe atom, are from rougher runs with fewer k-points, on the structure relaxed from parallel spins. Some spins of a parallel start turned over by themselves, so there is no relaxed parallel state to compare with. The list leaves out further states, from +57 up."]}}